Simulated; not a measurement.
{"fragment": "CHC(O)CHC", "formula": "C4H2O", "face": "Mo(110)", "about": "Part of a network of reactions for the thermal atomic layer deposition of Mo on itself. The slab was cut from the crystal at rev-vdW-DF2's lattice (a = 3.149 Å), and is 6.7 Å thick, with its lowest 50% of atoms held. In rev-vdW-DF2's tests of this slab with Cl, CO and an adatom, a finer k-mesh than the energies' moved an energy of adsorption by up to 0.03 eV (1.5%), a wider cell (where the site was the same) by 0.02 eV (0.8%), and more held layers by 0.02 eV (0.9%), where the percentages are of those energies' mean size. ", "method": "Plane-wave PAW DFT. rev-vdW-DF2 made the structures and vibrations, from starts that learned potentials proposed, and r²SCAN+rVV10, optB88-vdW and RPBE are single points on those structures. optB88-vdW is close kin to rev-vdW-DF2, so their agreement shows little, and RPBE has no dispersion, so it binds large fragments too weakly. A star marks what is adsorbed. Each fragment is alone in its cell on a clean face, where a film that grows is crowded and rough. Energies are electronic, with no zero-point energy unless they say so. The slab is Mo64, with its lowest 32 atoms held, in a cell of 1.12 nm² by 22.5 Å, with a dipole correction. Its k-mesh is 2×2 shifted for structures and 3×3 for energies, which are extrapolated from a Gaussian smearing of 0.2 eV. Each energy had a search for lower electronic states. rev-vdW-DF2's also tested for a magnet, and the other methods have spin only where it found one. Free molecules and solids were relaxed in rev-vdW-DF2 too, in cells and meshes of their own, and each method has one cutoff for them and the slab. Atoms count as bonded within 1.22 times the sum of their covalent radii plus 0.1 Å, and hollows of different stacking aren't told apart. Wavenumbers are with the slab held still, so by the reduced mass the stretch of a bond to one of its atoms is too low, by up to about half where that atom is much the lighter.", "search": "The learned potential PET-MAD relaxed 64 starts, which were made by docking it at random sites. It then tried 32 changes to the lowest. Another learned potential relaxed 96 more starts. DFT relaxed 5 of the proposed structures.", "known_errors": ["Against 9 binding energies of H, O and small molecules on Ru, Rh and Ir, derived from measurements, the mean absolute error was 0.33 eV (29% of the mean size) in rev-vdW-DF2, 0.49 (43%) in r²SCAN+rVV10, 0.33 (29%) in optB88-vdW and 0.29 (25%) in RPBE. In rev-vdW-DF2, all of them were too strong. RPBE's error is mostly that of NH₃ and two alkanes, which it binds too weakly or not at all. In rev-vdW-DF2, 7 differences between them of over 0.2 eV (0.61 on average) were 25% off, and 100% had the right sign. So rev-vdW-DF2 missed our pass mark (0.2 eV and 25%, with differences under 50% off and 85% right in sign). Trends between faces are barely tested. No measured case had a halogen, a precursor or a large ligand, or was on Mo or a compound.", "A random 75 early fragments were searched again, about three times as hard and from another seed. In rev-vdW-DF2 that found a state over 0.1 eV lower (3% of a mean formation energy) in 6 of them, by at most 0.8 eV. The larger ones among them had had about 50 to 65 starts on PET-MAD, where later ones have 112."], "first_starts_that_became_something_else_on_PET-MAD": {"CHCC(CH)O*": 2}, "formation_energy_eV": {"reaction": "4 CH4(g) + H2O(g) → CHC(O)CHC* + 8 H2(g)", "rev-vdW-DF2": 3.15, "r²SCAN+rVV10": 3.59, "optB88-vdW": 3.18, "RPBE": 4.95, "range": "1.80 eV, 48% of their mean size (0.44 eV without RPBE)", "signs": "agree"}, "in_rev-vdW-DF2": {"bonded": "C to 3 Mo; C to 2 Mo (×2); C to 1 Mo; O to 2 Mo", "bonds_to_the_slab_Å": {"C1–Mo(s)": [2.11, 2.14, 2.16], "C2–Mo(s)": [2.47, 2.55], "C4–Mo(s)": [2.23], "C5–Mo(s)": [2.18, 2.24], "O7–Mo(s)": [2.09, 2.14]}, "own_bonds_Å": {"C1–C2": 1.46, "C2–H3": 1.1, "C2–C4": 1.48, "C4–C5": 1.44, "C5–H6": 1.1, "C4–O7": 1.39}, "bader_charge_e": -2.15, "bader_charges_e": {"C1": -0.83, "C2": -0.17, "H3": 0.06, "C4": 0.35, "C5": -0.52, "H6": 0.04, "O7": -1.08}, "work_function_eV": {"clean": 4.84, "with_it": 4.72}, "d_band_centre_of_the_bonded_atoms_when_clean_eV": -0.21, "largest_move_of_a_slab_atom_Å": 0.2, "wavenumbers_cm-1": "163 249 304 340 378 421 453 482 552 568 638 670 763 830 983 1075 1120 1180 1254 2971 2998", "poses_and_their_eV_above_it_on_the_structures_mesh": [["C to 3 Mo; C to 2 Mo (×2); C to 1 Mo; O to 2 Mo", 0.0], ["C to 3 Mo (×2); C to 1 Mo; C to 2 Mo; O to 1 Mo", 0.05], ["C to 3 Mo (×2); C to 1 Mo; C to 2 Mo; H to 1 Mo; O to 1 Mo", 0.12]], "structure_Å": "C1 0.00 0.00 1.34; C2 0.90 -0.93 2.01; H3 0.57 -1.67 2.74; C4 2.35 -0.64 1.95; C5 3.45 -1.57 1.84; H6 3.49 -2.40 2.56; O7 2.60 0.68 1.59; Mo(s) 1.28 1.17 0.06; Mo(s) -1.43 0.99 0.15; Mo(s) -0.57 -1.60 0.04; Mo(s) 2.14 -1.75 0.03; Mo(s) 4.88 -1.57 0.20; Mo(s) 4.06 0.99 0.06"}, "run_times": ["a search for a fragment's poses with the learned potential PET-MAD (71 atoms): 155 s on 16 vCPUs (AMD EPYC).", "relaxations with a learned potential, and not DFT (71 atoms): 10 s on one shared H100.", "rev-vdW-DF2 relaxation of a slab, 6 runs (64 to 71 atoms): 29 to 147 s each on 16 vCPUs (AMD EPYC).", "rev-vdW-DF2 single point on a slab, with a search for lower electronic states, 4 runs (64 to 71 atoms): 19 to 299 s each on 16 vCPUs (AMD EPYC).", "r²SCAN+rVV10 single point on a slab, with a search for lower electronic states, 2 runs (64 to 71 atoms): 118 to 123 s each on 16 vCPUs (AMD EPYC).", "optB88-vdW single point on a slab, with a search for lower electronic states, 2 runs (64 to 71 atoms): 37 to 46 s each on 16 vCPUs (AMD EPYC).", "RPBE single point on a slab, with a search for lower electronic states, 2 runs (64 to 71 atoms): 32 to 38 s each on 16 vCPUs (AMD EPYC).", "rev-vdW-DF2 force constants of an adsorbate by finite differences in the DFT code, 2 runs (71 atoms): 277 to 295 s each on 16 vCPUs (AMD EPYC)."]}